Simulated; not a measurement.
{"material": "amorphous Si₁O₁.₄₅N₀.₃₆ on monolayer MoS₂", "family": "amorphous insulators on monolayer channels", "design": {"channel": "MoS2", "host": "Si", "guest": "Si", "share": 0.3, "nitrogen": 0.2}, "what": "one periodic stack of amorphous Si₁O₁.₄₅N₀.₃₆ and monolayer MoS₂, with two interfaces", "formula": "Mo12H8N18O71S24Si47", "method": "A stack is periodic, with one perfect trigonal prismatic sheet of 12 formula units between the two faces of a film of the insulator. The film was melted and quenched alone by the learned potential PET-MAD, with every mass set to 25 u, and four hydrogens on each face, which extra anions balance (two H₂O in an oxide). Restraints kept it within 21 Å, the anions apart, and each hydrogen on an anion near its face. That potential, with D3's dispersion, laid the sheet on the film and set the stack's height. Then r²SCAN+rVV10 relaxed its atoms for up to about eight steps at Γ, and r²SCAN at one other k-point lined up the sheet and the film's middle by the potentials at their atoms. The insulator's edges are medians over 6 cells of the glass alone, which PET-MAD quenched and r²SCAN relaxed. They are from PBE0 with 1/ε∞ of exact exchange, in one snapshot of PET-MAD's zero-point and 300 K vibrations. The sheet is cut from the 2H crystal, as r²SCAN+rVV10 relaxes that. Its edges are the free sheet's in HSE06, each moved as spin–orbit coupling moves r²SCAN's. The code is our DFT code, but for the crystal, the spin–orbit shifts and the glass's ε∞, which are VASP's.", "check_against_measurements": {"summary": "This method failed its check, against 20 barriers for holes by photoemission on MoS₂ and WS₂ of one or more layers. A change of insulator was 1.31 eV off (root mean square), where 0.5 was allowed and predicting no change gives 1.28. The values were 1.0 eV off, and the worst, one each of TiO₂ and ZnO, 2.5 eV. Three changes of channel on silica were 0.95 eV off, against 0.57. Six conduction edges by internal photoemission were from 0.4 eV too low to 1.4 eV too high. These figures are from before hydrogen was tethered to the anions in the melt. The channel's gap, which the barrier for electrons subtracts, is unchecked, as are the density, the permittivity and the bonds.", "properties": {}}, "caveats": ["The barriers rest on the dipoles of the film's faces, which the potential and the assumed amount of hydrogen set, and the standard errors leave that out. The potential feels no long-range field, and nothing keeps a film unpolarised. So a stack's barriers are for the film's middle, between faces whose own can differ by 2 eV. An insulator that is grown on a sheet may meet it quite differently, and its screening of the sheet's gap isn't included.", "A stack has a gap if r²SCAN gives it over 0.3 eV at its one k-point. The others are averaged in, and the mean is unsound if they are the majority.", "By our own rule, a cell is partly crystallised if its cations' strongest Bragg peak is over half a perfect crystal's. Glassy ones have 0.15 to 0.4 of it, and some lie between.", "The hybrid's gaps of these glasses can miss those of real films by about 2 eV either way. Silica's is 9.9 eV against a measured 8.9 (Afanas'ev and Stesmans, 2000).", "The quick quench leaves defects in some films, such as molecules of water, or silicon with under four anions."], "against_photoemission": "This very pair wasn't compared. In the check's SiO₂ on monolayer MoS₂, the insulator's conduction edge over the channel's valence edge is 1.41 eV above one group's measured value. In the check's SiO₂ on multilayer MoS₂, the insulator's conduction edge over the channel's valence edge is 0.97 eV above one group's measured value. Nitrogen moves the valence edge, and this design may miss by another amount.", "this_stack": {"electron_barrier_ev": 3.362, "hole_barrier_ev": 1.953, "r2scan_gap_at_one_k_point_ev": 0.041}, "mean_of_all_stacks": {"electron_barrier_ev": 2.884, "hole_barrier_ev": 2.424, "percent_with_a_gap": 75.0}, "partly_crystallised": false, "strongest_bragg_peak_of_the_cations": 0.263, "closest_pair_across_without_hydrogen": {"atoms": "S–Si", "angstrom": 2.68}, "hydrogens_on_no_anion": 0, "quench_ps": 13.8, "structure_from_learned_potential": {"lattice_angstrom": [[11.0, 0.0, 0.0], [-5.5, 9.526, 0.0], [0.0, 0.0, 29.372]], "sites_fractional": [["Mo", 0.1816, 0.6651, 0.0551], ["S", 0.8491, 0.3323, 0.0014], ["S", 0.8476, 0.3309, 0.1073], ["Mo", 0.3491, 0.9981, 0.0542], ["S", 0.0152, 0.6642, 0.0018], ["S", 0.0144, 0.6644, 0.1078], ["Mo", 0.1814, 0.165, 0.0547], ["S", 0.8472, 0.8305, 0.0017], ["S", 0.8475, 0.8303, 0.1072], ["Mo", 0.349, 0.4994, 0.0552], ["S", 0.0139, 0.1643, 0.0022], ["S", 0.0153, 0.1656, 0.1072], ["Mo", 0.5153, 0.8319, 0.0552], ["S", 0.1836, 0.5006, 0.0024], ["S", 0.1811, 0.4985, 0.1079], ["Mo", 0.5158, 0.3316, 0.0547], ["S", 0.1813, 0.9982, 0.0016], ["S", 0.1827, 0.9983, 0.1071], ["Mo", 0.6813, 0.6645, 0.0549], ["S", 0.3483, 0.3321, 0.0023], ["S", 0.3486, 0.3317, 0.1078], ["Mo", 0.8473, 0.9972, 0.0547], ["S", 0.5155, 0.666, 0.0024], ["S", 0.5156, 0.6659, 0.1082], ["Mo", 0.6824, 0.1649, 0.054], ["S", 0.3486, 0.8306, 0.002], ["S", 0.3481, 0.8325, 0.1078], ["Mo", 0.8484, 0.4976, 0.0547], ["S", 0.5155, 0.1654, 0.0012], ["S", 0.5163, 0.1643, 0.1068], ["Mo", 0.0142, 0.8303, 0.0546], ["S", 0.682, 0.4987, 0.0018], ["S", 0.6821, 0.4979, 0.1078], ["Mo", 0.0148, 0.3322, 0.0546], ["S", 0.6811, 0.9969, 0.0016], ["S", 0.6822, 0.9999, 0.1076], ["O", 0.5418, 0.8146, 0.5396], ["Si", 0.8253, 0.6431, 0.4936], ["O", 0.3165, 0.7337, 0.4908], ["N", 0.0532, 0.9191, 0.7733], ["O", 0.7819, 0.345, 0.6505], ["O", 0.5239, 0.1311, 0.7767], ["O", 0.2018, 0.9875, 0.3739], ["O", 0.3455, 0.8497, 0.5719], ["Si", 0.2998, 0.7327, 0.7378], ["N", 0.7058, 0.3192, 0.5003], ["Si", 0.6207, 0.3034, 0.7768], ["O", 0.9326, 0.1662, 0.2089], ["O", 0.4008, 0.4953, 0.8051], ["O", 0.0031, 0.1567, 0.7432], ["O", 0.7205, 0.1093, 0.5376], ["Si", 0.2687, 0.9426, 0.5776], ["Si", 0.9289, 0.6951, 0.2727], ["Si", 0.2321, 0.4661, 0.6971], ["O", 0.3002, 0.0263, 0.7241], ["O", 0.0532, 0.0086, 0.4736], ["O", 0.3192, 0.0917, 0.448], ["O", 0.7512, 0.1631, 0.8681], ["O", 0.3918, 0.2199, 0.2879], ["O", 0.6446, 0.2681, 0.2983], ["Si", 0.3529, 0.0321, 0.4006], ["N", 0.2761, 0.5555, 0.5585], ["O", 0.8746, 0.5946, 0.6144], ["N", 0.2805, 0.568, 0.8697], ["O", 0.1232, 0.834, 0.6039], ["O", 0.4371, 0.8885, 0.7351], ["Si", 0.6739, 0.7591, 0.2495], ["Si", 0.0255, 0.2971, 0.7675], ["Si", 0.4321, 0.2667, 0.5846], ["O", 0.783, 0.1408, 0.7037], ["N", 0.1573, 0.394, 0.4714], ["Si", 0.803, 0.887, 0.6318], ["N", 0.9858, 0.437, 0.2087], ["N", 0.1171, 0.4608, 0.2377], ["Si", 0.0227, 0.2917, 0.4415], ["O", 0.9388, 0.7175, 0.5346], ["Si", 0.2581, 0.4156, 0.5948], ["O", 0.6712, 0.5382, 0.5124], ["N", 0.0073, 0.218, 0.3892], ["Si", 0.8823, 0.2177, 0.3514], ["O", 0.7344, 0.9517, 0.5991], ["O", 0.0922, 0.4165, 0.7282], ["O", 0.5498, 0.1286, 0.6869], ["Si", 0.319, 0.4829, 0.9157], ["Si", 0.9589, 0.7448, 0.589], ["Si", 0.617, 0.374, 0.5287], ["Si", 0.8342, 0.8884, 0.3075], ["O", 0.7481, 0.8822, 0.2101], ["O", 0.144, 0.6327, 0.421], ["Si", 0.0537, 0.8727, 0.3541], ["Si", 0.1279, 0.4106, 0.5263], ["O", 0.6699, 0.846, 0.2954], ["Si", 0.8276, 0.3028, 0.8358], ["O", 0.9645, 0.3757, 0.5346], ["O", 0.008, 0.9724, 0.1901], ["O", 0.6629, 0.5013, 0.6717], ["O", 0.1627, 0.7544, 0.7339], ["O", 0.9378, 0.0203, 0.2745], ["Si", 0.2798, 0.7762, 0.443], ["O", 0.2255, 0.9793, 0.5293], ["Si", 0.894, 0.0285, 0.3931], ["Si", 0.0572, 0.5894, 0.2435], ["O", 0.7752, 0.7371, 0.805], ["N", 0.0763, 0.8343, 0.2999], ["Si", 0.3793, 0.6249, 0.8215], ["Si", 0.1205, 0.4116, 0.8605], ["Si", 0.8572, 0.0497, 0.7173], ["N", 0.9263, 0.9227, 0.3571], ["O", 0.8236, 0.7634, 0.4616], ["O", 0.9716, 0.4129, 0.8623], ["Si", 0.4559, 0.0436, 0.7299], ["Si", 0.9677, 0.2961, 0.2418], ["O", 0.5403, 0.7607, 0.8168], ["O", 0.8972, 0.0015, 0.6702], ["O", 0.9274, 0.038, 0.8894], ["Si", 0.696, 0.9547, 0.546], ["O", 0.3651, 0.3574, 0.6062], ["O", 0.1384, 0.2987, 0.5618], ["Si", 0.8159, 0.367, 0.3096], ["O", 0.1993, 0.4235, 0.6449], ["N", 0.6122, 0.368, 0.5896], ["Si", 0.1587, 0.8963, 0.7427], ["Si", 0.1868, 0.9857, 0.4779], ["O", 0.8072, 0.9449, 0.5118], ["O", 0.9874, 0.6856, 0.2223], ["Si", 0.693, 0.647, 0.6952], ["Si", 0.652, 0.7604, 0.7802], ["O", 0.5359, 0.6255, 0.2293], ["O", 0.3565, 0.0997, 0.6011], ["Si", 0.8819, 0.93, 0.467], ["N", 0.7782, 0.909, 0.7531], ["O", 0.2873, 0.6618, 0.7867], ["Si", 0.718, 0.2408, 0.6929], ["O", 0.124, 0.3413, 0.8121], ["O", 0.8764, 0.2696, 0.7875], ["Si", 0.9093, 0.0102, 0.2198], ["N", 0.1558, 0.3381, 0.9057], ["O", 0.2371, 0.2335, 0.2198], ["O", 0.8942, 0.5764, 0.4591], ["Si", 0.8119, 0.2606, 0.5106], ["O", 0.5149, 0.3625, 0.7688], ["O", 0.2468, 0.0017, 0.2316], ["Si", 0.3702, 0.7347, 0.5426], ["O", 0.7129, 0.351, 0.8236], ["Si", 0.7322, 0.4531, 0.6303], ["O", 0.8664, 0.2183, 0.4625], ["O", 0.8984, 0.846, 0.6021], ["N", 0.5795, 0.6273, 0.7391], ["Si", 0.4792, 0.157, 0.3142], ["N", 0.8934, 0.2649, 0.2938], ["O", 0.6819, 0.7466, 0.6567], ["O", 0.7787, 0.0473, 0.3608], ["O", 0.3263, 0.4049, 0.7202], ["O", 0.139, 0.8217, 0.4587], ["O", 0.832, 0.3322, 0.3641], ["O", 0.4416, 0.2816, 0.529], ["O", 0.3098, 0.6373, 0.6986], ["N", 0.9166, 0.5341, 0.2889], ["O", 0.4708, 0.1587, 0.3688], ["O", 0.8503, 0.724, 0.7182], ["O", 0.7285, 0.3425, 0.7348], ["O", 0.4784, 0.2381, 0.2032], ["O", 0.2148, 0.7359, 0.2551], ["Si", 0.2362, 0.8886, 0.2719], ["N", 0.3867, 0.9044, 0.4111], ["N", 0.8001, 0.7338, 0.2773], ["Si", 0.0248, 0.6762, 0.4281], ["O", 0.3896, 0.9883, 0.2978], ["O", 0.9825, 0.7253, 0.3828], ["Si", 0.4539, 0.466, 0.7572], ["Si", 0.8843, 0.8278, 0.7631], ["Si", 0.3396, 0.1749, 0.2357], ["H", 0.507, 0.6391, 0.1996], ["H", 0.0907, 0.977, 0.2038], ["H", 0.5662, 0.2795, 0.2194], ["H", 0.2791, 0.3341, 0.2188], ["H", 0.9216, 0.9722, 0.8667], ["H", 0.6559, 0.0959, 0.8601], ["H", 0.8552, 0.0601, 0.8816], ["H", 0.1044, 0.2381, 0.917]]}, "structure_after_r2scan": {"lattice_angstrom": [[11.0, 0.0, 0.0], [-5.5, 9.526, 0.0], [0.0, 0.0, 29.372]], "sites_fractional": [["Mo", 0.2263, 0.6688, 0.0538], ["S", 0.8929, 0.334, 0.9996], ["S", 0.8932, 0.3339, 0.1061], ["Mo", 0.3929, 0.0013, 0.0537], ["S", 0.0593, 0.6676, 0.0003], ["S", 0.0588, 0.6669, 0.1068], ["Mo", 0.2256, 0.1673, 0.0536], ["S", 0.8923, 0.8332, 0.9998], ["S", 0.8893, 0.8299, 0.1056], ["Mo", 0.3928, 0.501, 0.0532], ["S", 0.0582, 0.1652, 0.0008], ["S", 0.0588, 0.1674, 0.1063], ["Mo", 0.559, 0.8339, 0.0535], ["S", 0.2277, 0.5036, 0.0007], ["S", 0.226, 0.5007, 0.1067], ["Mo", 0.559, 0.3337, 0.0532], ["S", 0.2258, 0.0007, 0.0006], ["S", 0.2254, 0.0006, 0.1068], ["Mo", 0.7249, 0.6657, 0.0527], ["S", 0.3916, 0.3339, 0.0], ["S", 0.3928, 0.3348, 0.1064], ["Mo", 0.8917, 0.9989, 0.0534], ["S", 0.5582, 0.6671, 1.0], ["S", 0.5592, 0.6668, 0.1065], ["Mo", 0.7264, 0.1673, 0.053], ["S", 0.3927, 0.8352, 0.0004], ["S", 0.393, 0.8348, 0.1069], ["Mo", 0.8931, 0.5002, 0.0533], ["S", 0.559, 0.1668, 0.0], ["S", 0.5607, 0.168, 0.1062], ["Mo", 0.0584, 0.8334, 0.0534], ["S", 0.7263, 0.4993, 0.9998], ["S", 0.7256, 0.4999, 0.1063], ["Mo", 0.0591, 0.3338, 0.0531], ["S", 0.7256, 0.9998, 0.0001], ["S", 0.7259, 0.0007, 0.1064], ["O", 0.5331, 0.8198, 0.5379], ["Si", 0.8128, 0.6437, 0.4937], ["O", 0.3015, 0.7301, 0.4912], ["N", 0.0454, 0.9242, 0.774], ["O", 0.7726, 0.3493, 0.6507], ["O", 0.5249, 0.1397, 0.7785], ["O", 0.1886, 0.9807, 0.373], ["O", 0.3377, 0.8504, 0.572], ["Si", 0.2955, 0.7384, 0.7401], ["N", 0.6924, 0.3166, 0.5016], ["Si", 0.6187, 0.3125, 0.7775], ["O", 0.9126, 0.1549, 0.2071], ["O", 0.3956, 0.499, 0.8061], ["O", 0.9957, 0.1606, 0.7438], ["O", 0.7171, 0.1151, 0.5373], ["Si", 0.2581, 0.9408, 0.5772], ["Si", 0.9096, 0.6864, 0.2731], ["Si", 0.225, 0.4714, 0.6985], ["O", 0.2973, 0.0322, 0.7276], ["O", 0.0425, 0.0046, 0.473], ["O", 0.3082, 0.0868, 0.4465], ["O", 0.745, 0.1752, 0.8705], ["O", 0.3802, 0.212, 0.286], ["O", 0.6306, 0.2556, 0.2969], ["Si", 0.34, 0.0237, 0.3995], ["N", 0.2687, 0.5562, 0.5583], ["O", 0.8598, 0.596, 0.6132], ["N", 0.2779, 0.5692, 0.8717], ["O", 0.1122, 0.8303, 0.6027], ["O", 0.4335, 0.8942, 0.7377], ["Si", 0.6581, 0.7532, 0.2507], ["Si", 0.018, 0.3004, 0.7684], ["Si", 0.4182, 0.2643, 0.5854], ["O", 0.7773, 0.1476, 0.7045], ["N", 0.1521, 0.3908, 0.4721], ["Si", 0.7949, 0.8916, 0.6321], ["N", 0.9555, 0.4225, 0.2106], ["N", 0.0892, 0.4503, 0.2348], ["Si", 0.0176, 0.2926, 0.4416], ["O", 0.9258, 0.7227, 0.5342], ["Si", 0.2463, 0.4172, 0.5958], ["O", 0.66, 0.5365, 0.513], ["N", 0.9967, 0.2158, 0.3893], ["Si", 0.871, 0.2142, 0.3519], ["O", 0.7248, 0.9532, 0.5985], ["O", 0.0842, 0.4208, 0.7292], ["O", 0.5432, 0.1345, 0.6887], ["Si", 0.3109, 0.4797, 0.9169], ["Si", 0.9474, 0.7471, 0.5888], ["Si", 0.6039, 0.3742, 0.5303], ["Si", 0.8219, 0.8855, 0.3075], ["O", 0.7344, 0.8708, 0.2098], ["O", 0.1287, 0.6265, 0.4213], ["Si", 0.0393, 0.866, 0.3541], ["Si", 0.1209, 0.4133, 0.5265], ["O", 0.6589, 0.8466, 0.2953], ["Si", 0.8235, 0.3118, 0.837], ["O", 0.9581, 0.3854, 0.5331], ["O", 0.9974, 0.9696, 0.1886], ["O", 0.6517, 0.5043, 0.6721], ["O", 0.1588, 0.7606, 0.7362], ["O", 0.927, 0.0134, 0.2731], ["Si", 0.2664, 0.7703, 0.4428], ["O", 0.2177, 0.977, 0.5285], ["Si", 0.8837, 0.0263, 0.3932], ["Si", 0.0362, 0.5829, 0.2426], ["O", 0.7681, 0.74, 0.8049], ["N", 0.059, 0.8238, 0.3], ["Si", 0.3749, 0.6283, 0.8231], ["Si", 0.1158, 0.415, 0.8612], ["Si", 0.8494, 0.0542, 0.718], ["N", 0.9142, 0.9196, 0.357], ["O", 0.8085, 0.7611, 0.461], ["O", 0.9695, 0.4213, 0.8628], ["Si", 0.453, 0.0497, 0.7325], ["Si", 0.9469, 0.2817, 0.241], ["O", 0.5351, 0.7642, 0.8181], ["O", 0.8878, 0.0068, 0.6703], ["O", 0.9078, 0.0452, 0.8986], ["Si", 0.6877, 0.9579, 0.5456], ["O", 0.3509, 0.3551, 0.6062], ["O", 0.1226, 0.3005, 0.5637], ["Si", 0.7999, 0.3575, 0.3088], ["O", 0.1926, 0.43, 0.6461], ["N", 0.5989, 0.3668, 0.5904], ["Si", 0.1538, 0.9021, 0.745], ["Si", 0.1769, 0.9829, 0.4773], ["O", 0.7987, 0.9474, 0.5114], ["O", 0.9652, 0.677, 0.2217], ["Si", 0.6849, 0.6516, 0.6956], ["Si", 0.6456, 0.7651, 0.7808], ["O", 0.5154, 0.6203, 0.2327], ["O", 0.343, 0.0972, 0.6013], ["Si", 0.8716, 0.9287, 0.4669], ["N", 0.7709, 0.9131, 0.7534], ["O", 0.2817, 0.6655, 0.7889], ["Si", 0.712, 0.247, 0.6937], ["O", 0.1186, 0.3459, 0.8126], ["O", 0.8694, 0.2726, 0.7892], ["Si", 0.8951, 0.0006, 0.2185], ["N", 0.1475, 0.3375, 0.9061], ["O", 0.2206, 0.2278, 0.2206], ["O", 0.8805, 0.5733, 0.4604], ["Si", 0.8075, 0.2656, 0.5104], ["O", 0.51, 0.3679, 0.7689], ["O", 0.2257, 0.9924, 0.2316], ["Si", 0.361, 0.735, 0.5425], ["O", 0.712, 0.3638, 0.8241], ["Si", 0.72, 0.4552, 0.631], ["O", 0.8599, 0.2274, 0.4616], ["O", 0.8934, 0.8528, 0.6029], ["N", 0.5717, 0.6322, 0.7395], ["Si", 0.4647, 0.1465, 0.3125], ["N", 0.8814, 0.258, 0.2939], ["O", 0.6741, 0.7506, 0.6566], ["O", 0.7669, 0.0444, 0.3612], ["O", 0.3184, 0.4088, 0.7212], ["O", 0.1258, 0.8176, 0.4584], ["O", 0.8186, 0.3275, 0.3634], ["O", 0.4299, 0.278, 0.5295], ["O", 0.3039, 0.6428, 0.7005], ["N", 0.8998, 0.525, 0.2879], ["O", 0.4568, 0.1494, 0.367], ["O", 0.8431, 0.7289, 0.7179], ["O", 0.7257, 0.351, 0.7353], ["O", 0.4527, 0.2203, 0.1992], ["O", 0.195, 0.7267, 0.2528], ["Si", 0.2176, 0.8792, 0.2711], ["N", 0.373, 0.896, 0.4101], ["N", 0.7825, 0.7265, 0.2786], ["Si", 0.0107, 0.6715, 0.4286], ["O", 0.3724, 0.9775, 0.2962], ["O", 0.967, 0.7196, 0.3834], ["Si", 0.4475, 0.4706, 0.7577], ["Si", 0.8775, 0.8319, 0.7633], ["Si", 0.3216, 0.1653, 0.2345], ["H", 0.4844, 0.6312, 0.203], ["H", 0.0763, 0.9665, 0.2025], ["H", 0.5459, 0.2683, 0.2117], ["H", 0.2671, 0.3284, 0.2176], ["H", 0.9032, 0.9778, 0.8767], ["H", 0.6468, 0.1126, 0.8647], ["H", 0.8386, 0.0694, 0.8886], ["H", 0.0913, 0.2368, 0.9166]]}, "definitions": "The barrier for holes is the channel's valence edge less the insulator's, and that for electrons is the insulator's conduction edge less the channel's. By our own rule, the glass's valence edge passes over one filled level for every 20 anions, which in oxides usually puts it 0.2 to 0.7 eV under the highest, and with nitrogen can put it further. Its conduction edge passes over up to as many empty levels that are spread over fewer than ten atoms.", "run_times": ["r²SCAN and HSE06 on the channel in our DFT code, 2 runs (3 to 12 atoms): 8 to 30 s each on 16 vCPUs (AMD EPYC, Intel Xeon).", "melt, quench and vibrations of the glass with PET-MAD, 6 runs (121 atoms): 1,526 to 1,768 s each on 4 vCPUs (Intel Xeon).", "r²SCAN relaxation of the glass in our DFT code, 6 runs (121 atoms): 119 to 493 s each on 16 vCPUs (AMD EPYC, Intel Xeon).", "levels of the glass in our DFT code, once with HSE06 and twice with dielectric-dependent PBE0, 6 runs (121 atoms): 172 to 542 s each on 16 vCPUs (AMD EPYC, Intel Xeon).", "melt and quench of the film with PET-MAD, 16 runs (144 atoms): 1,155 to 2,619 s each on 4 vCPUs (AMD EPYC, Intel Xeon).", "relaxation of the sheet on the film with PET-MAD and D3, 16 runs (180 atoms): 398 to 888 s each on 4 vCPUs (AMD EPYC).", "r²SCAN+rVV10 relaxation of the stack in our DFT code, 16 runs (180 atoms): 59 to 148 s each on 16 vCPUs (AMD EPYC, Intel Xeon)."]}